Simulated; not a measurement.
{"formula": "SeS2", "space_group": "C2", "property": "piezoelectric response", "method": {"name": "r²SCAN+rVV10, from the Berry phases and stresses of strained cells, the Born charges and the vibrations at Γ, at 0 K, with the response to a field in r²SCAN", "program": "dft", "known_error": "In our tests of r²SCAN on three crystals like wurtzite, d₃₃ was 2 to 20% from the measured one, and a soft crystal's coefficients, or those whose electrons' and atoms' parts largely cancel, can be much further off."}, "notes": ["The coefficients are the independent ones of one domain, in Voigt's notation, with x along a and y in the plane of a and b. e is for a held strain, and d for a free crystal. Both change sign in the inverted crystal.", "The remaining notes are on the crystal's structure and ground state.", "The gap in r²SCAN+rVV10 is typically 20 to 30% too narrow, by our tests."], "caution": "Some of these results are doubtful; see the notes after them.", "values": {"largest_longitudinal_e_C_per_m2": 0.52, "largest_longitudinal_d_pC_per_N": 85.7, "largest_shear_d_pC_per_N": null, "size_of_hydrostatic_d_pC_per_N": 15.5, "largest_longitudinal_g_mV_m_per_N": 821, "largest_thickness_coupling_k2_percent": 22.9, "largest_shear_thickness_coupling_k2_percent": 37.3, "largest_clamped_film_e31f_C_per_m2": 0.61, "largest_harvesting_figure_GPa": 5.0, "e_C_per_m2": {"e14": 0.01, "e16": -0.16, "e21": -0.16, "e22": 0.52, "e23": 0.07, "e25": 0.03, "e34": 0.12, "e36": 0.0}, "d_pC_per_N": null, "elastic_constants_GPa": {"C11": 15.2, "C12": 7.7, "C13": 13.8, "C22": 17.1, "C23": 17.0, "C33": 108, "C44": 16.2, "C55": 11.7, "C66": 5.8, "C15": -3.9, "C25": 5.7, "C35": -2.8, "C46": 6.6}}, "structure": {"cell": {"a": 7.698, "b": 4.287, "c": 4.612, "beta": 90.78}, "sites": [["Se", "2a", 0, 0, 0], ["S", "4c", 0.0955, 0.3271, 0.3458]], "relaxed_in": "r²SCAN+rVV10", "starting_structure": "a calculated one from the Alexandria database"}, "ground_state": {"method": "r²SCAN+rVV10", "program": "dft", "energy_above_hull_meV_per_atom": 49, "magnetic_order": "none"}, "notes_on_the_results": {"notes": ["Strain coefficients, for a free crystal, as calculated but too unsure to count: d₁₄ = 21.8, d₁₆ = −52.7, d₂₁ = −63.9, d₂₂ = 85.7, d₂₃ = −6.3, d₂₅ = −61.3, d₃₄ = 13.5 and d₃₆ = −15.8 pC/N.", "The longitudinal e is largest in size along b, at +0.52 C/m². Of that, +0.31 comes from the electrons with the atoms held, and +0.21 from the atoms' shifts, to which the vibration at 207 cm⁻¹ (69% S and 31% Se, by kinetic energy) gives +0.16.", "A plate's most nearly longitudinal thickness vibration has a coupling k² of up to 22.9%, with the plate's normal along b. Along it, the static permittivity with the cell held is 5.9, and the stiffness against stretching is 17 GPa. A shear thickness vibration's k² is up to 37.3%, with the normal along (x, y, z) = (0.55, 0.78, 0.28). Its motion is along (x, y, z) = (0.79, −0.60, 0.15), with an e of 0.26 C/m² in size and a stiffness at zero field of 2.2 GPa. The static permittivity along that normal is 5.9.", "In a film that its substrate holds in the plane, the transverse coefficient e₃₁,f, which is the charge on its faces for a stretch in the plane, is up to 0.61 C/m² in size, with the film's normal along (x, y, z) = (0.29, 0.95, 0.15). With that normal, e₃₁,f is −0.61 C/m² for a stretch along (x, y, z) = (0.50, −0.28, 0.82), against −0.17 for one across that. Of the −0.61, −0.47 comes from the electrons with the atoms held, and −0.14 from the atoms' shifts, to which the vibration at 207 cm⁻¹ (69% S and 31% Se, by kinetic energy) gives −0.13. The harvesting figure e₃₁,f²/ε is up to 5.0 GPa, with the normal along (x, y, z) = (0.25, 0.96, 0.13), where the film's relative permittivity is 8.4.", "The strain coefficients d are too unsure to count one by one, since together they would change by more than a quarter with C₁₁, C₂₂, … C₆₆ each 1 GPa stiffer and the vibrations stiffer by their likely error. Most of that change comes from the elastic constants. So stiffened, the largest shear coefficient would be 101 pC/N. The largest longitudinal d is less sensitive, and is 85.7 pC/N in size, with the field along b. A plate's largest voltage coefficient g is less sensitive, and is 821 mV m/N in size, with the field along b. The hydrostatic coefficient, which is the polarisation that an equal pressure on all sides gives, is less sensitive, and is 15.5 pC/N in size. The least principal strain coefficient for a field along the polar axis is too unsure to count as a result, since a small error in the forces would change it by more than a quarter.", "Those oversensitive figures came out as follows: the largest shear coefficient 135.3 pC/N and the least principal strain coefficient −77.2 pC/N."]}, "run_times": {"this_property": ["r²SCAN+rVV10 finite-difference Γ-point phonons with their ground state (3 atoms, 200 k-points): 17 s on 16 vCPUs (AMD EPYC).", "r²SCAN DFPT permittivity and Born charges with their ground state (3 atoms, 200 k-points, further k-points of its own for the field's response): 39 s on 4 vCPUs (AMD EPYC).", "r²SCAN+rVV10 single point with Berry-phase polarisation, 9 runs (3 atoms, 6×6×6 k-mesh): 8 to 15 s each on 4 vCPUs (AMD EPYC), summing to 93 s.", "Together these used 13 vCPU-minutes."]}}